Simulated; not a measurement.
{"material": "amorphous SiO₂/largely crystalline HfO₂ with an oxide layer of 75% Zr and 25% Pr", "family": "dipole layers between amorphous silica and largely crystalline hafnia", "design": {"dopant": "Pr", "codopant": "Zr", "share": 75}, "added_cations_1e14_per_cm2": {"Pr": 1.81, "Zr": 5.44}, "method": "Learned potentials made this structure. NEP89 quenched the two films, and PET-MAD relaxed them, and then, with every mass set to 25 u, melted the middle of the stack at 5000 K, held it at 3200 K for 4.5 ps, cooled it to 1400 K in 9 ps and then to 100 K, and relaxed it. r²SCAN in our DFT code at 500 eV (PAW, Γ point, dipole correction) then relaxed it for up to 12 steps, towards 0.12 eV/Å. Atoms tagged 0 stayed where the potentials put them, and those tagged 2 moved as one body. The undoped stacks' and crystalline oxides' values were calculated beforehand in our DFT code, with the same PAW files. A threshold shift is the vacuum step of a blank, which is the same stack with a layer of HfO₂, less this stack's. The learned potential is poor for open 4f shells, so it melted La in place of Pr, and only the DFT relaxation tells the two apart. There Pr is trivalent, with its 4f electrons held in the core, so their levels are left out of the gap.", "check_against_measurements": "This method missed its check: for six elements, differences between mean shifts were 0.32 V off, where 0.25 was allowed and predicting no change gives 0.44. That supports a large change's direction, and not its size. The other quantities are unchecked. No measured shift was compared for Pr. No measured shift was compared for Zr.", "limits": "There is no silicon channel, gate metal or fixed charge, and the layer was put at the interface by hand. The potentials have no explicit long-range electrostatics. PET-MAD's energies favour large dipoles more than r²SCAN's do, so it probably exaggerates differences between layers. The slab's free faces can set its gap. The melt's height is fixed by an assumed volume for each oxide, which the added thickness mostly repeats.", "note": "This is one small glass. Its step scatters from glass to glass by 0.6 to 1.2 V, depending on the layer, so only the mean of many is a prediction. A state's shares are as our DFT code divides it among the atoms, and another division would give other shares.", "caution": "Some of these results are doubtful; see the notes after them.", "zero_of_the_shifts": "The blank only adds HfO₂ to HfO₂, which should shift nothing, yet its vacuum step lies 0.26 ± 0.05 V from that of the stack with no layer, for an unknown cause. So the zero of these shifts is unsure by about that much, and those from the blank were mostly more negative than the measured ones.", "threshold_shift_of_all_cells_V": {"mean": -0.261, "standard_error": 0.068, "cells": 128, "mean_from_the_stack_with_no_layer": 0.004}, "r2SCAN": {"vacuum_step_hafnia_less_silica_eV": -0.969, "slab_gap_eV": 4.29, "highest_filled_state_shares": {"Si": 0.0, "O": 0.94, "Hf": 0.03, "Zr": 0.01, "Pr": 0.01}, "lowest_empty_state_shares": {"Si": 0.01, "O": 0.35, "Hf": 0.06, "Zr": 0.57, "Pr": 0.01}, "threshold_shift_V": -0.657, "largest_force_left_eV_per_angstrom": 0.117, "dopants": {"Pr": {"effective_coordination_number": 4.83, "oxygen_bond_angstrom": 2.381, "share_of_its_oxygens_on_Si": 0.33, "share_of_its_oxygens_on_Hf": 0.56}, "Zr": {"effective_coordination_number": 5.5, "oxygen_bond_angstrom": 2.09, "share_of_its_oxygens_on_Si": 0.46, "share_of_its_oxygens_on_Hf": 0.38}}, "Si_O_Si_bridges": 42, "oxygens_on_one_Si": 12, "O_O_bonds": 0}, "structure_from_the_learned_potentials": {"cell_angstrom": [10.5, 10.5, 29.0], "elements": "Si Si O O Si O O Si O Si Si Si O O O O Si Si O O O O Si O O O O O Si O Si O O O O O Si O Si O Si O O O O O O O O O Si O Si Si Si Si O Si O O O O O Si Si O O O O O O Si O O O O O O Hf O O O O O Hf O O Hf O Hf O O Hf O O O Hf Hf O Hf Hf O O Hf O O O O Hf Hf O Hf Hf Hf O O O O Hf O O O O O O O Hf O Hf Hf O O Hf O O O O Hf Hf Hf O Hf O O O O O O Zr Pr O Zr O O O O O Pr O O Zr Zr Zr Zr O O O", "tags": "10011110111001011101001010100101101010011100011111101000111000010011101011221221211222222111112112122221121222212121111222111111212221212121112211111111111111111111111", "positions_angstrom": [[6.905, 7.073, 12.813], [10.06, 7.42, 6.254], [2.42, 7.739, 7.392], [3.804, 7.976, 9.713], [9.279, 6.269, 11.166], [0.683, 3.484, 9.408], [6.421, 4.445, 10.573], [6.4, 3.985, 6.8], [5.528, 9.675, 10.3], [2.57, 1.414, 14.783], [5.994, 1.651, 12.164], [7.18, 6.887, 5.948], [9.618, 8.591, 7.306], [9.357, 0.106, 14.924], [2.889, 2.609, 8.316], [0.917, 9.29, 9.756], [10.188, 3.516, 10.667], [7.694, 4.485, 9.581], [6.654, 5.325, 5.858], [8.332, 6.4, 12.466], [2.307, 5.9, 5.597], [6.117, 7.909, 5.217], [4.942, 4.091, 11.125], [0.992, 3.598, 6.79], [3.969, 4.478, 9.933], [8.722, 7.001, 5.388], [5.358, 9.614, 18.23], [6.251, 1.048, 8.364], [8.091, 9.01, 7.67], [6.874, 8.456, 13.63], [3.432, 8.661, 8.242], [6.416, 5.923, 13.986], [3.764, 2.504, 14.849], [0.709, 1.144, 8.238], [4.828, 2.499, 11.378], [4.889, 4.062, 7.37], [7.117, 5.874, 15.527], [2.571, 5.163, 8.071], [4.986, 8.916, 5.842], [9.886, 7.745, 11.004], [1.593, 0.151, 9.202], [1.528, 7.726, 16.554], [0.806, 8.001, 5.35], [0.138, 6.085, 7.015], [6.625, 2.439, 6.219], [6.105, 7.224, 11.355], [7.021, 1.13, 10.965], [10.297, 4.991, 11.395], [10.483, 2.276, 11.681], [8.439, 5.909, 9.822], [4.912, 8.303, 10.898], [2.778, 10.134, 8.235], [0.673, 8.679, 11.241], [1.266, 2.675, 8.125], [3.678, 4.028, 8.436], [6.469, 0.862, 6.739], [4.18, 8.328, 12.358], [1.08, 1.104, 11.946], [8.69, 3.323, 10.108], [7.447, 4.266, 8.0], [7.717, 10.283, 6.683], [4.834, 8.659, 7.448], [3.55, 8.438, 5.155], [6.68, 0.149, 9.7], [1.484, 5.181, 6.845], [7.299, 7.582, 7.433], [1.976, 0.959, 10.587], [7.859, 9.629, 9.169], [5.338, 0.396, 12.886], [5.354, 0.035, 5.814], [1.736, 7.768, 12.004], [2.321, 7.546, 5.778], [2.507, 9.686, 18.286], [2.426, 0.914, 20.174], [3.535, 4.38, 23.794], [5.98, 7.875, 23.841], [4.984, 7.794, 19.926], [6.3, 6.123, 22.029], [7.417, 0.875, 22.309], [3.618, 5.241, 14.804], [3.579, 6.12, 21.833], [0.009, 9.7, 18.069], [2.451, 7.916, 20.195], [8.834, 9.622, 21.832], [7.417, 4.374, 22.315], [8.788, 7.875, 23.79], [3.534, 0.876, 23.784], [2.168, 7.872, 22.311], [5.975, 0.87, 23.834], [1.226, 4.298, 18.433], [7.893, 2.923, 18.07], [1.433, 4.879, 16.464], [9.069, 9.604, 19.624], [5.988, 9.914, 15.64], [8.781, 0.877, 23.786], [3.137, 10.392, 14.716], [1.16, 8.011, 18.57], [10.082, 6.122, 23.418], [10.25, 6.279, 17.994], [2.168, 4.374, 22.315], [4.833, 9.621, 23.413], [6.299, 2.625, 22.027], [1.054, 9.623, 22.031], [6.435, 4.259, 18.333], [7.905, 9.123, 17.952], [5.979, 4.37, 23.845], [5.297, 2.507, 18.079], [8.827, 2.628, 21.833], [4.831, 6.121, 23.421], [2.165, 0.875, 22.313], [3.578, 2.631, 21.834], [8.988, 6.136, 19.695], [7.42, 7.872, 22.314], [3.875, 2.603, 19.716], [1.049, 6.122, 22.024], [10.172, 7.897, 19.964], [0.472, 10.06, 12.206], [7.645, 7.874, 20.132], [9.095, 2.663, 19.681], [8.786, 4.38, 23.791], [3.581, 9.62, 21.828], [1.048, 2.623, 22.024], [4.957, 0.886, 19.974], [7.484, 6.008, 18.331], [2.453, 4.355, 20.178], [10.199, 4.401, 19.813], [1.251, 0.892, 18.475], [4.732, 6.386, 17.756], [10.08, 9.622, 23.42], [3.805, 6.144, 19.755], [0.73, 7.871, 23.841], [0.724, 0.875, 23.842], [4.83, 2.623, 23.42], [2.316, 6.149, 18.405], [0.728, 4.371, 23.841], [7.661, 4.305, 20.183], [3.537, 7.874, 23.783], [3.914, 9.633, 19.742], [10.079, 2.624, 23.418], [6.373, 7.777, 18.364], [4.97, 4.438, 19.736], [6.419, 0.839, 18.311], [6.304, 9.622, 22.021], [8.827, 6.125, 21.832], [10.225, 0.898, 19.886], [2.478, 2.64, 18.26], [7.68, 0.825, 19.939], [1.354, 1.28, 15.9], [5.07, 3.917, 14.334], [9.254, 2.166, 15.918], [8.643, 5.276, 15.496], [4.896, 9.442, 14.128], [3.666, 7.751, 14.823], [4.418, 4.878, 12.463], [1.268, 6.534, 14.295], [10.457, 2.577, 17.977], [9.532, 8.024, 15.483], [0.833, 9.379, 14.867], [1.799, 1.559, 13.31], [6.208, 4.581, 16.101], [7.907, 9.386, 15.782], [3.088, 6.36, 16.372], [2.973, 6.679, 13.254], [10.414, 6.267, 15.87], [7.767, 0.814, 16.772], [6.464, 2.736, 13.318], [6.89, 7.321, 16.225]]}, "structure_after_r2SCAN": {"cell_angstrom": [10.5, 10.5, 29.0], "elements": "Si Si O O Si O O Si O Si Si Si O O O O Si Si O O O O Si O O O O O Si O Si O O O O O Si O Si O Si O O O O O O O O O Si O Si Si Si Si O Si O O O O O Si Si O O O O O O Si O O O O O O Hf O O O O O Hf O O Hf O Hf O O Hf O O O Hf Hf O Hf Hf O O Hf O O O O Hf Hf O Hf Hf Hf O O O O Hf O O O O O O O Hf O Hf Hf O O Hf O O O O Hf Hf Hf O Hf O O O O O O Zr Pr O Zr O O O O O Pr O O Zr Zr Zr Zr O O O", "tags": "10011110111001011101001010100101101010011100011111101000111000010011101011221221211222222111112112122221121222212121111222111111212221212121112211111111111111111111111", "positions_angstrom": [[6.88, 7.072, 12.682], [10.06, 7.42, 6.254], [2.42, 7.739, 7.392], [3.796, 7.91, 9.655], [9.274, 6.227, 11.146], [0.694, 3.481, 9.411], [6.432, 4.394, 10.57], [6.4, 3.985, 6.8], [5.488, 9.643, 10.205], [2.467, 1.287, 14.714], [5.906, 1.56, 12.101], [7.18, 6.887, 5.948], [9.618, 8.591, 7.306], [9.167, 0.144, 14.697], [2.889, 2.609, 8.316], [0.829, 9.296, 9.666], [10.165, 3.471, 10.64], [7.694, 4.449, 9.574], [6.654, 5.325, 5.858], [8.331, 6.388, 12.441], [2.307, 5.9, 5.597], [6.117, 7.909, 5.217], [4.949, 4.015, 11.067], [0.992, 3.598, 6.79], [3.985, 4.501, 9.909], [8.722, 7.001, 5.388], [5.076, 9.527, 17.942], [6.251, 1.048, 8.364], [8.091, 9.01, 7.67], [6.836, 8.477, 13.474], [3.432, 8.661, 8.242], [6.299, 5.923, 13.773], [3.677, 2.338, 14.829], [0.709, 1.144, 8.238], [4.806, 2.419, 11.235], [4.889, 4.062, 7.37], [6.968, 5.812, 15.305], [2.571, 5.163, 8.071], [4.986, 8.916, 5.842], [9.856, 7.707, 10.954], [1.577, 0.138, 9.18], [1.303, 7.638, 16.233], [0.806, 8.001, 5.35], [0.138, 6.085, 7.015], [6.625, 2.439, 6.219], [6.18, 7.213, 11.183], [7.005, 1.052, 10.971], [10.269, 4.933, 11.391], [10.419, 2.194, 11.61], [8.444, 5.865, 9.804], [4.937, 8.236, 10.786], [2.778, 10.134, 8.235], [0.643, 8.641, 11.136], [1.266, 2.675, 8.125], [3.678, 4.028, 8.436], [6.469, 0.862, 6.739], [4.203, 8.16, 12.231], [1.02, 1.043, 11.903], [8.681, 3.27, 10.06], [7.447, 4.266, 8.0], [7.717, 10.283, 6.683], [4.834, 8.659, 7.448], [3.55, 8.438, 5.155], [6.671, 0.119, 9.679], [1.484, 5.181, 6.845], [7.299, 7.582, 7.433], [1.971, 0.902, 10.584], [7.867, 9.619, 9.166], [5.169, 0.322, 12.762], [5.354, 0.035, 5.814], [1.773, 7.736, 11.769], [2.321, 7.546, 5.778], [2.258, 9.61, 17.936], [2.172, 0.848, 19.819], [3.268, 4.321, 23.453], [5.713, 7.815, 23.5], [4.731, 7.722, 19.616], [6.033, 6.063, 21.688], [7.15, 0.815, 21.968], [3.417, 5.086, 14.613], [3.312, 6.06, 21.492], [-0.238, 9.634, 17.687], [2.19, 7.861, 19.861], [8.567, 9.563, 21.491], [7.15, 4.314, 21.974], [8.521, 7.815, 23.449], [3.267, 0.816, 23.443], [1.901, 7.812, 21.97], [5.708, 0.811, 23.493], [0.967, 4.242, 18.131], [7.68, 2.917, 17.721], [1.186, 4.807, 16.159], [8.825, 9.575, 19.284], [5.744, 9.778, 15.502], [8.514, 0.817, 23.445], [2.956, 10.25, 14.541], [0.904, 7.952, 18.242], [9.815, 6.063, 23.077], [10.018, 6.239, 17.672], [1.902, 4.314, 21.974], [4.566, 9.561, 23.072], [6.032, 2.565, 21.686], [0.787, 9.564, 21.69], [6.192, 4.207, 18.092], [7.631, 9.147, 17.644], [5.712, 4.31, 23.504], [5.071, 2.46, 17.777], [8.56, 2.568, 21.492], [4.564, 6.062, 23.08], [1.898, 0.815, 21.972], [3.311, 2.571, 21.494], [8.763, 6.098, 19.364], [7.153, 7.813, 21.974], [3.622, 2.538, 19.391], [0.782, 6.062, 21.683], [9.92, 7.863, 19.634], [0.44, 9.988, 12.153], [7.398, 7.834, 19.794], [8.842, 2.603, 19.347], [8.519, 4.321, 23.45], [3.314, 9.561, 21.488], [0.781, 2.564, 21.683], [4.694, 0.821, 19.638], [7.243, 5.951, 18.049], [2.183, 4.297, 19.853], [9.934, 4.351, 19.496], [1.024, 0.835, 18.095], [4.519, 6.276, 17.459], [9.814, 9.562, 23.079], [3.564, 6.081, 19.444], [0.463, 7.811, 23.5], [0.457, 0.815, 23.501], [4.563, 2.564, 23.079], [2.072, 6.09, 18.098], [0.462, 4.311, 23.5], [7.392, 4.213, 19.862], [3.27, 7.814, 23.442], [3.64, 9.568, 19.415], [9.812, 2.564, 23.077], [6.14, 7.734, 18.065], [4.704, 4.37, 19.463], [6.139, 0.738, 17.971], [6.037, 9.562, 21.68], [8.56, 6.065, 21.491], [9.97, 0.842, 19.507], [2.239, 2.608, 17.934], [7.423, 0.782, 19.59], [1.263, 1.118, 15.826], [4.9, 3.798, 14.246], [8.896, 2.269, 15.671], [8.472, 5.15, 15.266], [4.708, 9.326, 13.978], [3.523, 7.611, 14.622], [4.365, 4.758, 12.384], [1.117, 6.428, 13.979], [10.211, 2.549, 17.643], [9.316, 7.974, 15.2], [0.607, 9.409, 14.755], [1.683, 1.543, 13.274], [6.045, 4.527, 15.863], [7.721, 9.366, 15.468], [2.874, 6.263, 16.125], [2.874, 6.557, 13.039], [10.24, 6.214, 15.521], [7.433, 0.822, 16.407], [6.352, 2.639, 13.261], [6.732, 7.256, 15.982]]}, "notes_on_the_results": {"known_limit": "Where our DFT code holds a lanthanide's 4f shell in the core, it uses pslibrary's PAW files with an added f projector. That projector was set by agreement with VASP, so a repeat in VASP isn't wholly independent. "}, "run_times": ["melt and quench of 2 cells with the learned potential PET-MAD, 64 runs (167 atoms): 2,138 to 7,939 s each on 4 vCPUs (AMD EPYC, Intel Xeon).", "r²SCAN relaxation in our DFT code, 128 runs (167 atoms): 136 to 1,283 s each on 16 vCPUs (AMD EPYC, Intel Xeon).", "HSE06 single point in our DFT code, 4 runs (167 atoms): 531 to 1,352 s each on 16 vCPUs (AMD EPYC, Intel Xeon)."]}